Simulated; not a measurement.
{"formula": "CrGa4", "space_group": "Im-3m", "property": "surface energy and work function", "of": {"face": "(1 0 0)", "terminations": ["4 Ga, with Cr at 1.40 Å beneath it as cut", "Cr, with 4 Ga at 1.40 Å beneath it as cut"]}, "method": {"name": "r²SCAN on a slab", "program": "dft", "known_error": "In our r²SCAN tests, work functions were 0.2 eV too low on average and up to 0.7 (37 faces of 16 crystals), and five elements' mean surface energies within 21% of measurement; compounds' are untested."}, "notes": ["The slab has no spin, so any moment that Cr would take up at the face is left out.", "The surface stress is rough: in our test on one face of a metal, it went from 0.8 to 1.9 N/m with the mesh and the thickness.", "The cut breaks 12.8 Cr–Ga (2.42 Å) and 12.8 Ga–Ga (2.80 Å) bonds per nm², for the two new faces together.", "The slab's two sides differ, so its energy and stress are their means, and any pair of numbers is in the order of the terminations.", "The slab is bare and stoichiometric. A learned potential (PET-OMat) chose its cut and starting positions, from which r²SCAN relaxed it, with its middle held. A reconstruction may have been missed, and no other thickness was tried."], "structure": {"cell": {"a": 5.6}, "sites": [["Cr", "2a", 0, 0, 0], ["Ga", "8c", 0.25, 0.25, 0.25]], "relaxed_in": "r²SCAN", "starting_structure": "a calculated one from the Materials Project", "slab": {"atoms": 30, "thickness_A": 16.8, "surface_cell": {"a": 5.6, "b": 5.6, "gamma": 90.0}}}, "values": {"mean_surface_energy_J_per_m2": 1.86, "work_function_eV": [4.16, 2.52], "mean_tensile_surface_stress_averaged_over_directions_N_per_m": 0.5, "outer_atoms_move_out_from_slab_middle_A": [{"Ga": -0.05}, {"Cr": -0.08}]}, "ground_state": {"method": "r²SCAN", "program": "dft", "energy_above_hull_meV_per_atom": 0, "magnetic_order": "none"}, "notes_on_the_results": {"notes": ["Another cut of this face gives 1.85 J/m²."]}, "run_times": {"this_property": ["The learned potential PET-OMat, first guess at the structure, which DFT may not use (5 atoms): 9 s on 4 vCPUs (AMD EPYC).", "The learned potential PET-OMat, screening and relaxations of candidate slabs, 3 runs (at most 112 atoms): from 36 s (1 face) to 2.9 min (7 faces) on 16 vCPUs (Intel Xeon), summing to 4.5 min.", "r²SCAN relaxation in a fixed cell, 5 runs (cell with vacuum): from 26 s (30 atoms, 49 k-points, 5 steps) to 3.1 min (60 atoms, 24 k-points, 6 steps) on 16 vCPUs (AMD EPYC), summing to 6.9 min.", "r²SCAN single point, 8 runs: from 23 s (10 atoms, 1,190 k-points) to 3.1 min (60 atoms, 48 k-points, cell with vacuum) on 16 vCPUs (AMD EPYC), summing to 8.8 min.", "r²SCAN single point, 2 runs (5 atoms): 35 s (2,448 k-points) and 43 s (2,400 k-points) on 4 vCPUs (AMD EPYC).", "Together these used 5.5 vCPU-hours.", "These runs were for 5 cuts of its faces together."]}}